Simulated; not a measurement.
{"material": "P4₂/mnm CoGa₃(111) on P6/mmm ZrB₂(10-11)", "family": "joints between two conductors", "design": {"substrate": "ZrB2", "film": "CoGa3", "fit": 1}, "method": "One abrupt interface between two stoichiometric slabs in vacuum, at 0 K, with the film strained to the substrate. Indices are on the axes of each space group's standard setting. Each crystal was relaxed beforehand in r²SCAN+rVV10 in VASP. The learned potential PET-MAD ranked its faces and endings, and with D3 chose the arrangement, and but for magnetic metals and some other magnets set the film's thinning and inner displacements and each slab's far face, which DFT holds as they are. r²SCAN+rVV10 in our DFT code (PAW, 480 eV, dipole correction) relaxed up to 6 Å on each side of the interface, and the same atoms of each slab alone, for up to three pairs of endings. The values are those of the pair with the highest work of separation less the cost of its two cuts, which is the potential's less what the bare slabs gain in DFT.", "check_against_measurements": {"summary": "The works were compared with published values for 30 pairs. The 6 pairs of solid elements, whose values rest on estimated surface energies, were 0.27 J/m² off (root mean square), but the 24 of a metal on a carbide, nitride or boride, mostly measured as liquid drops and then raised by 28% (the median by which the solid metals' calculated surface energies exceed their liquids' measured surface tensions), were 1.3 J/m² too high on average, and their differences hardly beat predicting none (1.15 against 1.26 J/m²). The work functions of 41 faces, nearly all of elements, were 0.31 eV off, and 0.11 eV too low on average. Works between other compounds, and the distance, are unchecked. About a fifth of the library was added after this comparison: most of its magnets, ordered alloys and semimetals, every crystal of over 24 atoms, and those with Pr, Nd or a noble gas.", "properties": {"work of separation": {"bar": "missed, with an error in a change of 1.18 J/m², against a bar of 0.45 and 1.44 for predicting no change", "least_change_taken_as_resolved": "1.45 J/m²"}, "contact potential": {"bar": "missed, with an error in a change of 0.41 eV, against a bar of 0.30 and 0.82 for predicting no change", "least_change_taken_as_resolved": "0.45 eV"}}}, "warnings": ["Nothing tests how far the two crystals would react in time, or whether this interface could be grown. Other faces, endings or oxygen contents can give very different values."], "caution": "Some of these results are doubtful; see the notes after them.", "substrate": {"formula": "ZrB2", "space_group": "P6/mmm", "lattice_lengths_A": [3.165, 3.165, 3.547], "face": "(10-11)", "cells_in_the_ending": 1, "outer_planes_before_relaxing": "B, Zr at 0.4 Å, B at 0.7 Å, B at 2.2 Å", "on_the_relaxed_bare_face": "each element's outermost atom lies at a depth of 0.0 Å for B and 0.2 Å for Zr", "bare_work_function_eV": 4.14}, "film": {"formula": "CoGa3", "space_group": "P4_2/mnm", "lattice_lengths_A": [6.161, 6.161, 6.355], "face": "(111)", "cells_in_the_ending": 1, "outer_planes_before_relaxing": "CoGa₂, Co₂Ga₃ at 0.9 Å, Ga at 1.1 Å, CoGa₂ at 1.8 Å", "on_the_relaxed_bare_face": "each element's outermost atom lies at a depth of 0.0 Å for Ga and 0.2 Å for Co", "note": "The lattice lengths are the unstrained crystal's, and the bare levels the strained film's.", "bare_work_function_eV": 4.66}, "fit": "1 cell of CoGa₃(111) on 5 of ZrB₂(10-11), with [1-10] along [10-1-2], in 70.9 Å² and 154 atoms; the film is strained by +2.9% and +2.7% in the plane and −1.4% along its normal", "values": {"work_of_separation_J_per_m2": 2.83, "shortest_distance_across_A": 2.03, "contact_potential_eV": 0.52}, "standard_errors": {}, "definitions": {"work_of_separation_J_per_m2": "The energy to part the interface into two relaxed slabs, with the film still strained.", "shortest_distance_across_A": "The shortest distance between an atom of the substrate and one of the film.", "contact_potential_eV": "The film's work function less the substrate's, on the bare faces that join."}, "search": ["the learned potential PET-MAD, with D3's dispersion, relaxed 48 placings of 3 pairs of endings, and has a work of separation of 3.10 J/m² for this one", "ZrB₂ ends, before relaxing and in one cell of its face, in B, Zr at 0.4 Å, B at 0.7 Å, B at 2.2 Å", "CoGa₃ ends, before relaxing and in one cell of its face, in CoGa₂, Co₂Ga₃ at 0.9 Å, Ga at 1.1 Å, CoGa₂ at 1.8 Å"], "other_endings": ["in the same DFT with CoGa₃ ending in Ga₂, CoGa₂ at 1.0 Å, Co₂Ga₃ at 1.8 Å, Ga at 2.0 Å (the cut goes through a plane of Ga₄, and leaves it partly filled, with Ga₂), which ranks 0.26 J/m² behind: contact potential +0.25 eV and work of separation 2.64 J/m², with a bare work function of 4.39 eV for CoGa₃ and Co–B nearest across (its joined cell's furthest atom, of Ga, moved 1.28 Å; less sure, for a rearranged joined cell and the start of a reaction or of mixing)", "in the same DFT with CoGa₃ ending in Ga₃, Ga at 0.3 Å, CoGa₂ at 1.1 Å, Co₂Ga₃ at 1.9 Å, which ranks 0.45 J/m² behind: contact potential +0.25 eV and work of separation 2.38 J/m², with a bare work function of 4.39 eV for CoGa₃ and Ga–B nearest across (its joined cell's furthest atom, of Ga, moved 1.11 Å)"], "bonding": "shortest distance across 2.03 Å (Co–B, the film's atom first); contacts within 1.17 times their covalent radii and 0.7 Å of both atoms' shortest: Co–B 9.9 per nm² at 2.03–2.27 Å, Ga–B 8.5 per nm² at 2.21–2.40 Å, Ga–Zr 9.9 per nm² at 2.71–3.25 Å, Co–Zr 1.4 per nm² at 2.99 Å", "structure": {"cell_A": [[0.0, 8.965, 0.0], [-7.911, -4.483, 0.0], [0.0, 0.0, 40.32]], "symbols": "B Zr B B Zr B B Zr B B Zr B B Zr B B Zr B B Zr B B Zr B B Zr B B Zr B B Zr B B Zr B B Zr B B Zr B B Zr B B Zr B B Zr B B Zr B B Zr B B Zr B B Zr B B Zr B B Zr B B Zr B B Zr B B Zr B B Zr B B Zr B B Zr B B Zr B Ga Ga Ga Ga Ga Ga Co Ga Co Co Ga Ga Ga Co Ga Ga Ga Ga Ga Ga Ga Ga Co Ga Co Co Ga Ga Ga Co Ga Ga Ga Ga Ga Ga Ga Ga Co Ga Co Co Ga Ga Ga Co Ga Ga Ga Ga Ga Ga Ga Ga Co Ga Co Co Ga Ga Ga Co Ga Ga", "substrate_atoms": 90, "positions_from_the_learned_potential_A": [[-6.33, 2.47, 7.04], [-4.75, 0.57, 7.29], [-4.75, 3.08, 7.52], [-4.75, 4.23, 9.07], [-6.33, 2.26, 9.47], [-4.75, 0.31, 9.77], [-4.75, 1.42, 11.24], [-4.75, 3.95, 11.6], [-6.33, 1.98, 11.96], [-6.33, 3.09, 13.4], [-4.75, 1.13, 13.76], [-4.75, 3.65, 14.13], [-6.33, 0.28, 15.57], [-6.32, 2.8, 15.95], [-4.74, 0.85, 16.28], [-4.73, 2.0, 17.72], [-6.3, 0.04, 18.08], [-6.33, 2.5, 18.56], [-3.16, 2.47, 7.04], [-1.58, 0.57, 7.29], [-1.58, 3.08, 7.52], [-1.58, 4.23, 9.07], [-3.16, 2.26, 9.47], [-1.58, 0.31, 9.77], [-1.58, 1.42, 11.24], [-1.58, 3.95, 11.6], [-3.16, 1.98, 11.96], [-3.16, 3.09, 13.4], [-1.58, 1.12, 13.76], [-1.58, 3.65, 14.12], [-3.17, 0.28, 15.56], [-3.17, 2.81, 15.9], [-1.59, 0.83, 16.27], [-1.59, 1.99, 17.67], [-3.17, 0.03, 18.07], [-3.14, 2.57, 18.31], [-4.75, -2.01, 7.04], [-3.16, 5.05, 7.29], [-3.16, -1.4, 7.52], [-3.16, -0.26, 9.07], [-4.75, -2.22, 9.47], [-3.16, 4.79, 9.77], [-3.16, 5.9, 11.24], [-3.16, -0.53, 11.6], [-4.75, -2.51, 11.96], [-4.75, -1.39, 13.4], [-3.17, 5.61, 13.76], [-3.17, -0.84, 14.12], [-4.75, 4.76, 15.59], [-4.75, -1.68, 15.91], [-3.18, 5.31, 16.28], [-3.17, 6.46, 17.67], [-4.76, 4.53, 18.2], [-4.71, -1.95, 18.4], [-7.91, -2.01, 7.04], [-6.33, 5.05, 7.29], [-6.33, -1.4, 7.52], [-6.33, -0.26, 9.07], [-0.0, 2.26, 9.47], [-6.33, 4.79, 9.77], [-6.33, -3.06, 11.24], [-6.33, -0.53, 11.6], [-7.91, -2.51, 11.96], [-0.0, 3.09, 13.4], [-6.33, -3.36, 13.76], [-6.33, -0.84, 14.12], [-7.91, -4.21, 15.57], [-7.9, -1.69, 15.91], [-6.33, 5.31, 16.32], [-6.32, -2.52, 17.78], [-0.04, 0.01, 18.07], [-0.03, 2.52, 18.36], [-1.58, 6.95, 7.04], [-7.91, 0.57, 7.29], [-7.91, 3.08, 7.52], [-7.91, 4.23, 9.07], [-1.58, 6.75, 9.47], [-0.0, 4.79, 9.77], [-7.91, 1.42, 11.24], [-7.91, 3.95, 11.6], [-1.58, 6.46, 11.96], [-1.58, 7.58, 13.4], [-7.91, 1.13, 13.75], [-7.91, 3.64, 14.12], [-1.58, 4.76, 15.56], [-1.58, 7.28, 15.9], [-7.91, 0.84, 16.28], [-0.01, 6.47, 17.7], [-1.58, 4.53, 18.03], [-1.62, 7.03, 18.32], [-5.73, 2.3, 33.28], [-6.93, 4.6, 32.94], [-6.92, -0.01, 32.94], [-0.18, 2.3, 32.62], [-4.38, -0.8, 31.9], [-4.37, 5.4, 31.89], [-2.44, 6.78, 31.69], [-0.04, 6.78, 31.46], [-5.79, 3.65, 31.04], [-5.79, 0.95, 31.04], [-1.79, 0.09, 31.4], [-1.78, 4.51, 31.41], [-3.74, 2.3, 31.04], [-1.38, 2.3, 30.52], [-7.19, -3.57, 30.2], [-7.19, -0.8, 30.2], [-2.87, 6.77, 29.49], [-4.53, 0.13, 29.3], [-4.55, 4.48, 29.29], [-6.39, 2.29, 29.16], [-1.89, 3.69, 28.57], [-1.89, 0.91, 28.57], [-7.71, -2.19, 28.25], [-5.37, -2.16, 27.78], [-3.31, -0.79, 27.56], [-3.33, 5.38, 27.55], [-7.28, 0.06, 27.56], [-7.27, 4.54, 27.56], [-1.27, 6.76, 27.34], [-6.84, 2.29, 26.87], [-4.74, 0.91, 26.66], [-4.71, 3.62, 26.68], [-0.32, 2.27, 25.96], [-2.05, 4.54, 25.79], [-2.05, 0.05, 25.78], [-3.8, 6.8, 25.61], [-7.27, 3.7, 24.91], [-7.3, 0.97, 24.88], [-5.16, 2.3, 24.71], [-2.85, 2.28, 24.29], [-0.83, 3.65, 24.07], [-0.8, 0.91, 24.05], [-4.79, 4.57, 24.05], [-4.85, 0.1, 23.71], [-6.71, -2.19, 23.65], [-4.36, -2.19, 23.32], [-2.35, 5.36, 23.0], [-2.28, -0.9, 23.13], [-5.7, 2.43, 22.43], [-7.77, 4.17, 22.23], [-7.69, 0.42, 22.43], [-1.29, 2.2, 22.1], [-4.81, -0.98, 20.71], [-4.73, 5.33, 21.36], [-3.09, 6.46, 19.69], [-0.4, 6.53, 20.09], [-6.31, 3.56, 20.41], [-6.28, 0.96, 20.66], [-1.99, -0.32, 20.57], [-2.65, 4.15, 20.57], [-4.26, 1.98, 20.1], [-1.7, 2.0, 19.76], [-6.94, -3.12, 20.21], [-7.83, -0.81, 20.24]], "relaxed_positions_A": [[-6.33, 2.47, 7.04], [-4.75, 0.57, 7.29], [-4.75, 3.08, 7.52], [-4.75, 4.23, 9.07], [-6.33, 2.26, 9.47], [-4.75, 0.31, 9.77], [-4.75, 1.42, 11.24], [-4.75, 3.95, 11.6], [-6.33, 1.98, 11.96], [-6.33, 3.09, 13.4], [-4.75, 1.13, 13.76], [-4.75, 3.66, 14.12], [-6.32, 0.3, 15.58], [-6.32, 2.83, 15.94], [-4.74, 0.87, 16.29], [-4.74, 2.02, 17.72], [-6.3, 0.07, 18.11], [-6.33, 2.61, 18.44], [-3.16, 2.47, 7.04], [-1.58, 0.57, 7.29], [-1.58, 3.08, 7.52], [-1.58, 4.23, 9.07], [-3.16, 2.26, 9.47], [-1.58, 0.31, 9.77], [-1.58, 1.42, 11.24], [-1.58, 3.95, 11.6], [-3.16, 1.98, 11.96], [-3.16, 3.09, 13.4], [-1.58, 1.13, 13.76], [-1.58, 3.66, 14.11], [-3.17, 0.3, 15.58], [-3.16, 2.82, 15.93], [-1.58, 0.86, 16.28], [-1.58, 2.01, 17.7], [-3.17, 0.04, 18.09], [-3.13, 2.58, 18.36], [-4.75, -2.01, 7.04], [-3.16, 5.05, 7.29], [-3.16, -1.4, 7.52], [-3.16, -0.26, 9.07], [-4.75, -2.22, 9.47], [-3.16, 4.79, 9.77], [-3.16, 5.9, 11.24], [-3.16, -0.53, 11.6], [-4.75, -2.51, 11.96], [-4.75, -1.39, 13.4], [-3.16, 5.62, 13.76], [-3.16, -0.82, 14.11], [-4.75, 4.77, 15.6], [-4.74, -1.66, 15.92], [-3.16, 5.33, 16.29], [-3.17, 6.48, 17.68], [-4.76, 4.55, 18.22], [-4.7, -1.93, 18.39], [-7.91, -2.01, 7.04], [-6.33, 5.05, 7.29], [-6.33, -1.4, 7.52], [-6.33, -0.26, 9.07], [-0.0, 2.26, 9.47], [-6.33, 4.79, 9.77], [-6.33, -3.06, 11.24], [-6.33, -0.53, 11.6], [-7.91, -2.51, 11.96], [0.0, 3.09, 13.4], [-6.32, -3.35, 13.76], [-6.32, -0.82, 14.12], [-7.91, -4.19, 15.58], [-7.9, -1.67, 15.94], [-6.32, 5.34, 16.31], [-6.31, -2.49, 17.79], [-0.03, 0.03, 18.05], [-0.01, 2.53, 18.38], [-1.58, 6.95, 7.04], [-7.91, 0.57, 7.29], [-7.91, 3.08, 7.52], [-7.91, 4.23, 9.07], [-1.58, 6.75, 9.47], [-0.0, 4.79, 9.77], [-7.91, 1.42, 11.24], [-7.91, 3.95, 11.6], [-1.58, 6.46, 11.96], [-1.58, 7.58, 13.4], [-7.91, 1.13, 13.76], [-7.9, 3.66, 14.12], [-1.58, 4.77, 15.57], [-1.58, 7.3, 15.91], [-7.9, 0.86, 16.29], [0.0, 6.49, 17.69], [-1.57, 4.54, 18.07], [-1.61, 7.05, 18.36], [-5.82, 2.16, 33.37], [-7.02, 4.46, 33.03], [-7.01, -0.14, 33.04], [-0.27, 2.16, 32.71], [-4.46, -0.94, 32.0], [-4.46, 5.26, 31.99], [-2.53, 6.64, 31.79], [-0.12, 6.64, 31.55], [-5.87, 3.51, 31.14], [-5.87, 0.81, 31.14], [-1.88, -0.05, 31.49], [-1.87, 4.37, 31.5], [-3.82, 2.16, 31.13], [-1.47, 2.16, 30.62], [-7.28, -3.71, 30.3], [-7.28, -0.94, 30.3], [-2.96, 6.63, 29.58], [-4.62, -0.01, 29.39], [-4.64, 4.34, 29.38], [-6.47, 2.16, 29.26], [-1.98, 3.55, 28.67], [-1.97, 0.78, 28.66], [-7.8, -2.32, 28.34], [-5.46, -2.29, 27.87], [-3.4, -0.93, 27.66], [-3.42, 5.24, 27.65], [-7.36, -0.08, 27.65], [-7.35, 4.4, 27.65], [-1.35, 6.62, 27.44], [-6.93, 2.16, 26.97], [-4.83, 0.77, 26.75], [-4.8, 3.48, 26.78], [-0.41, 2.13, 26.06], [-2.13, 4.41, 25.88], [-2.14, -0.09, 25.88], [-3.89, 6.66, 25.7], [-7.36, 3.56, 25.01], [-7.39, 0.83, 24.98], [-5.28, 2.19, 24.78], [-2.96, 2.13, 24.41], [-0.91, 3.49, 24.19], [-0.91, 0.75, 24.12], [-4.89, 4.49, 24.17], [-5.15, 0.02, 23.34], [-6.78, -2.32, 23.75], [-4.43, -2.31, 23.41], [-2.46, 5.21, 23.1], [-2.43, -1.01, 23.17], [-5.67, 2.49, 22.49], [-7.91, 3.97, 22.3], [-7.89, 0.37, 22.54], [-1.37, 2.16, 22.18], [-4.79, -1.08, 20.63], [-4.78, 5.29, 21.38], [-3.1, 6.41, 19.71], [-0.18, 6.35, 19.97], [-6.35, 3.47, 20.45], [-6.2, 0.75, 21.02], [-1.89, -0.48, 20.5], [-2.7, 4.07, 20.58], [-4.42, 1.89, 20.03], [-1.68, 1.96, 19.81], [-7.14, -3.27, 20.36], [-7.8, -0.85, 20.3]], "largest_force_eV_per_A": 0.041}, "notes_on_the_results": {"warnings": ["The joined cell has rearranged, moving an atom of Co in CoGa₃ by 1.6 Å, and another search could end elsewhere."]}, "run_times": ["structure search with the learned potential PET-MAD and D3 (154 atoms): 384 s on 16 vCPUs (AMD EPYC).", "r²SCAN+rVV10 relaxation of a slab in our DFT code, 7 runs (64 to 154 atoms): 82 to 547 s each on 16 vCPUs (Intel Xeon).", "r²SCAN+rVV10 single point of a slab in our DFT code, 7 runs (64 to 154 atoms): 79 to 517 s each on 16 vCPUs (Intel Xeon)."]}